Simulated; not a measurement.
{"material": "amorphous SiO₂/largely crystalline HfO₂ with an oxide layer of 75% P and 25% La", "family": "dipole layers between amorphous silica and largely crystalline hafnia", "design": {"dopant": "La", "codopant": "P", "share": 75}, "added_cations_1e14_per_cm2": {"La": 1.81, "P": 5.44}, "method": "Learned potentials made this structure. NEP89 quenched the two films, and PET-MAD relaxed them, and then, with every mass set to 25 u, melted the middle of the stack at 5000 K, held it at 3200 K for 4.5 ps, cooled it to 1400 K in 9 ps and then to 100 K, and relaxed it. r²SCAN at 500 eV (PAW, Γ point, dipole correction) then relaxed it for up to 12 steps, towards 0.12 eV/Å. Atoms tagged 0 stayed where the potentials put them, and those tagged 2 moved as one body. The undoped stacks' and crystalline oxides' values were calculated beforehand in the DFT code, with the same PAW files. A threshold shift is the vacuum step of a blank, which is the same stack with a layer of HfO₂, less this stack's. In trials with P alone, no chain of bonds joined the silica to the hafnia in 3 of 16 cells. The shift of such a cell is that of two separate faces with the oxide between them, and not of a bonded gate stack.", "check_against_measurements": "This method missed its check: for six elements, differences between mean shifts were 0.32 V off, where 0.25 was allowed and predicting no change gives 0.44. That supports a large change's direction, and not its size. The other quantities are unchecked. No measured shift was compared for P.", "limits": "There is no silicon channel, gate metal or fixed charge, and the layer was put at the interface by hand. The potentials have no explicit long-range electrostatics. PET-MAD's energies favour large dipoles more than r²SCAN's do, so it probably exaggerates differences between layers. The slab's free faces can set its gap. The melt's height is fixed by an assumed volume for each oxide, which the added thickness mostly repeats.", "note": "This is one small glass. Its step scatters from glass to glass by 0.6 to 1.2 V, depending on the layer, so only the mean of many is a prediction. A state's shares are as the DFT code divides it among the atoms, and another division would give other shares.", "zero_of_the_shifts": "The blank only adds HfO₂ to HfO₂, which should shift nothing, yet its vacuum step lies 0.26 ± 0.05 V from that of the stack with no layer, for an unknown cause. So the zero of these shifts is unsure by about that much, and those from the blank were mostly more negative than the measured ones.", "threshold_shift_of_all_cells_V": {"mean": -0.51, "standard_error": 0.103, "cells": 127, "mean_from_the_stack_with_no_layer": -0.246}, "r2SCAN": {"vacuum_step_hafnia_less_silica_eV": -0.082, "slab_gap_eV": 4.018, "highest_filled_state_shares": {"O": 0.95, "Si": 0.0, "Hf": 0.05, "La": 0.0, "P": 0.0}, "lowest_empty_state_shares": {"O": 0.74, "Si": 0.24, "Hf": 0.0, "La": 0.01, "P": 0.0}, "threshold_shift_V": -1.578, "largest_force_left_eV_per_angstrom": 0.095, "dopants": {"La": {"effective_coordination_number": 5.84, "oxygen_bond_angstrom": 2.456, "share_of_its_oxygens_on_Si": 0.14, "share_of_its_oxygens_on_Hf": 0.36}, "P": {"effective_coordination_number": 3.89, "oxygen_bond_angstrom": 1.538, "share_of_its_oxygens_on_Si": 0.09, "share_of_its_oxygens_on_Hf": 0.5}}, "Si_O_Si_bridges": 47, "oxygens_on_one_Si": 2, "O_O_bonds": 0}, "structure_from_the_learned_potentials": {"cell_angstrom": [10.5, 10.5, 30.0], "elements": "O O O O O O Si O O O O Si O Si O O O O O O Si Si O O O Si O O Si Si O O Si O O O Si Si O O O Si O Si O Si O O O O O Si Si Si O O Si Si O Si O Si O Si O O O Si O O O Si O Hf Hf O O Hf O Hf Hf O O Hf O O Hf O O O O O Hf Hf Hf O O O O O O Hf O Hf O O O Hf O Hf O Hf Hf Hf O O Hf O O O O O O Hf O O O O O O O O Hf O O O Hf Hf O O Hf Hf O O La P O P O O P O O P O O O O O P O O O O P O O La O O", "tags": "01110010100100101010101110010100001011001011010001100111001001001101110112221122112222222111111122212222122211122111112121111222112112212122211111111111111111111111111111", "positions_angstrom": [[5.513, 0.102, 5.476], [9.78, 0.616, 9.811], [0.025, 6.339, 12.099], [6.323, 6.937, 10.093], [1.048, 9.253, 6.239], [4.401, 6.578, 8.364], [4.337, 3.491, 9.651], [0.268, 1.223, 5.435], [5.464, 0.26, 12.256], [9.171, 1.807, 7.421], [7.974, 6.078, 5.306], [4.607, 1.598, 12.147], [6.774, 4.021, 6.285], [9.333, 6.546, 8.048], [8.229, 0.352, 11.929], [2.059, 8.61, 8.553], [9.59, 8.766, 11.181], [5.366, 3.629, 8.366], [9.412, 6.632, 9.663], [2.837, 3.448, 8.926], [5.158, 7.659, 9.252], [8.251, 4.642, 6.085], [4.414, 4.648, 10.855], [8.094, 6.571, 11.982], [5.508, 2.523, 13.135], [6.03, 10.327, 8.49], [4.247, 4.987, 6.322], [6.565, 0.074, 9.966], [10.263, 1.562, 8.573], [2.556, 8.793, 10.058], [8.074, 7.434, 7.493], [4.642, 2.486, 6.067], [9.298, 1.867, 5.801], [9.106, 3.44, 5.363], [0.421, 0.39, 12.18], [2.879, 0.58, 5.975], [6.777, 10.238, 11.534], [1.526, 6.204, 11.454], [4.71, 0.629, 7.949], [7.489, 8.835, 5.38], [3.101, 1.216, 12.648], [4.408, 0.924, 6.359], [1.725, 7.69, 10.882], [1.853, 0.943, 11.63], [7.22, 0.104, 7.436], [4.253, 5.35, 12.339], [5.75, 8.758, 8.253], [9.016, 5.047, 7.474], [2.831, 7.26, 6.419], [1.619, 2.431, 11.042], [2.33, 10.305, 10.566], [1.318, 0.357, 6.355], [1.547, 7.996, 7.145], [1.494, 3.506, 9.842], [2.733, 5.884, 12.454], [1.383, 5.027, 10.363], [7.268, 7.373, 6.06], [4.265, 6.544, 6.742], [6.768, 8.701, 11.951], [5.257, 3.793, 6.754], [1.049, 0.831, 7.892], [6.598, 7.152, 11.67], [5.643, 7.14, 6.1], [7.098, 10.354, 5.824], [4.589, 2.174, 10.61], [4.125, 8.417, 10.251], [0.276, 7.023, 7.428], [9.65, 10.406, 11.275], [5.413, 6.464, 12.487], [0.178, 3.06, 9.047], [8.124, 0.929, 5.163], [9.419, 7.155, 11.188], [4.709, 1.81, 19.595], [0.454, 1.964, 24.407], [0.454, 7.219, 24.405], [5.707, 3.117, 24.828], [9.762, 7.458, 20.742], [8.545, 3.583, 19.409], [9.208, 8.368, 24.83], [9.205, 9.804, 23.301], [1.447, 0.649, 17.234], [5.653, 10.13, 21.278], [2.199, 8.366, 24.831], [7.454, 7.22, 24.41], [7.454, 0.715, 22.82], [3.953, 0.714, 22.818], [2.204, 4.553, 23.308], [5.705, 8.368, 24.837], [9.205, 5.926, 24.778], [7.767, 8.676, 19.912], [4.072, 3.823, 18.124], [1.957, 7.258, 20.823], [3.929, 7.291, 20.631], [9.688, 9.037, 19.527], [0.639, 1.149, 20.778], [5.522, 8.733, 15.678], [7.458, 3.441, 23.014], [3.954, 5.966, 22.823], [0.457, 5.957, 22.825], [0.276, 7.59, 14.652], [0.456, 3.432, 23.016], [3.954, 7.217, 24.409], [5.701, 0.677, 24.775], [2.203, 9.802, 23.3], [7.577, 5.547, 19.289], [0.454, 8.681, 23.007], [2.207, 5.924, 24.78], [5.706, 4.557, 23.304], [8.549, 0.152, 18.433], [3.83, 0.279, 20.639], [4.047, 6.497, 18.831], [5.704, 9.805, 23.306], [9.208, 4.555, 23.307], [7.759, 6.779, 20.844], [5.183, 4.568, 20.53], [0.706, 0.041, 18.995], [5.181, 2.078, 17.566], [3.859, 9.04, 19.61], [2.202, 3.114, 24.836], [10.279, 1.254, 16.138], [3.955, 3.44, 23.019], [10.277, 3.662, 15.289], [2.175, 4.57, 21.131], [3.58, 3.528, 20.03], [7.508, 2.172, 20.252], [9.203, 0.674, 24.774], [3.955, 8.688, 23.021], [0.454, 0.708, 22.822], [2.464, 1.926, 20.613], [6.595, 3.461, 18.08], [7.453, 5.967, 22.826], [2.073, 10.045, 21.289], [7.349, 0.272, 20.487], [9.205, 3.116, 24.833], [5.702, 5.926, 24.778], [3.454, 0.685, 17.311], [7.455, 1.971, 24.403], [0.625, 5.864, 20.748], [7.453, 8.688, 23.019], [2.203, 0.672, 24.772], [3.953, 1.967, 24.404], [5.688, 5.208, 18.587], [9.343, 10.366, 21.107], [9.169, 4.903, 21.143], [9.046, 5.541, 14.504], [10.354, 2.768, 16.524], [7.626, 8.982, 16.923], [5.532, 3.57, 14.31], [7.541, 7.25, 15.092], [9.496, 5.902, 16.69], [6.688, 7.89, 16.143], [1.415, 6.779, 16.755], [4.388, 4.518, 13.741], [7.307, 10.416, 17.543], [1.403, 9.272, 16.321], [10.204, 2.679, 20.093], [6.141, 6.899, 17.205], [5.042, 2.941, 15.59], [1.254, 2.719, 17.248], [1.449, 7.911, 15.518], [6.135, 10.422, 18.559], [5.86, 7.184, 21.061], [6.894, 0.978, 16.554], [2.876, 7.78, 15.084], [0.065, 6.49, 17.546], [0.421, 5.58, 18.71], [10.148, 7.884, 17.991], [3.891, 8.488, 17.308], [6.868, 4.252, 14.344], [9.273, 3.179, 17.536]]}, "structure_after_r2SCAN": {"cell_angstrom": [10.5, 10.5, 30.0], "elements": "O O O O O O Si O O O O Si O Si O O O O O O Si Si O O O Si O O Si Si O O Si O O O Si Si O O O Si O Si O Si O O O O O Si Si Si O O Si Si O Si O Si O Si O O O Si O O O Si O Hf Hf O O Hf O Hf Hf O O Hf O O Hf O O O O O Hf Hf Hf O O O O O O Hf O Hf O O O Hf O Hf O Hf Hf Hf O O Hf O O O O O O Hf O O O O O O O O Hf O O O Hf Hf O O Hf Hf O O La P O P O O P O O P O O O O O P O O O O P O O La O O", "tags": "01110010100100101010101110010100001011001011010001100111001001001101110112221122112222222111111122212222122211122111112121111222112112212122211111111111111111111111111111", "positions_angstrom": [[5.513, 0.102, 5.476], [9.771, 0.632, 9.808], [-0.02, 6.352, 12.053], [6.306, 6.951, 10.084], [1.048, 9.253, 6.239], [4.401, 6.578, 8.364], [4.328, 3.504, 9.644], [0.268, 1.223, 5.435], [5.443, 0.292, 12.244], [9.171, 1.807, 7.421], [7.974, 6.078, 5.306], [4.587, 1.626, 12.126], [6.774, 4.021, 6.285], [9.333, 6.546, 8.048], [8.215, 0.394, 11.923], [2.059, 8.61, 8.553], [9.551, 8.796, 11.151], [5.366, 3.629, 8.366], [9.391, 6.645, 9.65], [2.837, 3.448, 8.926], [5.139, 7.67, 9.255], [8.251, 4.642, 6.085], [4.395, 4.688, 10.804], [8.056, 6.601, 11.94], [5.503, 2.599, 13.04], [6.03, 10.327, 8.49], [4.247, 4.987, 6.322], [6.559, 0.105, 9.957], [10.263, 1.562, 8.573], [2.535, 8.82, 10.062], [8.074, 7.434, 7.493], [4.642, 2.486, 6.067], [9.298, 1.867, 5.801], [9.106, 3.44, 5.363], [0.413, 0.405, 12.17], [2.879, 0.58, 5.975], [6.764, 10.282, 11.534], [1.474, 6.242, 11.407], [4.71, 0.629, 7.949], [7.489, 8.835, 5.38], [3.083, 1.253, 12.636], [4.408, 0.924, 6.359], [1.657, 7.738, 10.856], [1.839, 0.972, 11.623], [7.22, 0.104, 7.436], [4.201, 5.404, 12.275], [5.75, 8.758, 8.253], [9.016, 5.047, 7.474], [2.831, 7.26, 6.419], [1.593, 2.456, 11.028], [2.323, 10.338, 10.549], [1.318, 0.357, 6.355], [1.547, 7.996, 7.145], [1.483, 3.526, 9.825], [2.694, 5.947, 12.38], [1.354, 5.057, 10.313], [7.268, 7.373, 6.06], [4.265, 6.544, 6.742], [6.742, 8.74, 11.913], [5.257, 3.793, 6.754], [1.049, 0.831, 7.892], [6.56, 7.193, 11.662], [5.643, 7.14, 6.1], [7.098, 10.354, 5.824], [4.564, 2.184, 10.583], [4.1, 8.421, 10.248], [0.276, 7.023, 7.428], [9.631, 10.431, 11.281], [5.361, 6.511, 12.456], [0.18, 3.067, 9.015], [8.124, 0.929, 5.163], [9.384, 7.19, 11.166], [4.58, 2.084, 19.446], [0.237, 2.275, 24.164], [0.238, 7.53, 24.162], [5.49, 3.428, 24.585], [9.498, 7.719, 20.595], [8.419, 3.873, 19.138], [8.992, 8.68, 24.587], [8.989, 10.115, 23.058], [1.271, 0.773, 17.032], [5.45, 10.441, 21.037], [1.983, 8.678, 24.588], [7.237, 7.531, 24.167], [7.237, 1.026, 22.577], [3.737, 1.026, 22.575], [1.988, 4.864, 23.065], [5.488, 8.679, 24.594], [8.988, 6.237, 24.535], [7.549, 8.958, 19.681], [3.9, 4.023, 17.894], [1.68, 7.545, 20.363], [3.7, 7.423, 20.382], [9.494, 9.261, 19.345], [0.432, 1.416, 20.532], [5.327, 8.965, 15.353], [7.241, 3.752, 22.77], [3.738, 6.277, 22.58], [0.241, 6.268, 22.582], [0.094, 7.709, 14.519], [0.239, 3.743, 22.773], [3.737, 7.528, 24.166], [5.485, 0.988, 24.532], [1.987, 10.113, 23.057], [7.335, 5.822, 19.049], [0.238, 8.992, 22.764], [1.991, 6.235, 24.536], [5.489, 4.868, 23.061], [8.394, 0.331, 18.161], [3.62, 0.508, 20.383], [3.88, 6.737, 18.539], [5.487, 10.116, 23.063], [8.992, 4.866, 23.064], [7.494, 7.06, 20.606], [4.951, 4.91, 20.267], [0.488, 0.25, 18.779], [5.081, 2.249, 17.435], [3.688, 9.229, 19.431], [1.986, 3.425, 24.593], [10.137, 1.384, 15.861], [3.738, 3.751, 22.776], [10.156, 3.822, 15.076], [1.996, 4.893, 20.877], [3.386, 3.778, 19.787], [7.383, 2.439, 19.946], [8.987, 0.985, 24.531], [3.739, 8.999, 22.778], [0.237, 1.019, 22.579], [2.255, 2.174, 20.302], [6.437, 3.702, 17.806], [7.237, 6.278, 22.583], [1.858, 10.319, 21.049], [7.152, 0.553, 20.256], [8.988, 3.427, 24.59], [5.486, 6.237, 24.535], [3.261, 0.821, 17.197], [7.238, 2.282, 24.16], [0.38, 6.13, 20.527], [7.237, 9.0, 22.776], [1.986, 0.983, 24.529], [3.737, 2.278, 24.161], [5.503, 5.443, 18.279], [9.137, 10.649, 20.869], [8.927, 5.162, 20.918], [8.88, 5.66, 14.356], [10.202, 2.888, 16.286], [7.401, 9.188, 16.656], [5.429, 3.631, 14.224], [7.352, 7.49, 14.762], [9.065, 6.065, 16.532], [6.488, 8.118, 15.813], [1.037, 6.8, 16.645], [4.273, 4.535, 13.638], [7.161, 10.634, 17.269], [1.261, 9.319, 16.229], [10.057, 2.985, 19.856], [5.942, 7.103, 16.857], [4.868, 2.984, 15.449], [1.089, 2.839, 17.025], [1.239, 7.936, 15.453], [5.962, 10.717, 18.28], [5.617, 7.527, 20.863], [6.777, 1.199, 16.278], [2.666, 7.707, 15.063], [-0.346, 6.622, 17.39], [-0.088, 5.671, 18.553], [9.809, 8.037, 17.811], [3.772, 8.716, 17.114], [6.731, 4.362, 14.296], [9.103, 3.28, 17.276]]}, "run_times": ["melt and quench of 2 cells with the learned potential PET-MAD, 64 runs (170 atoms): 2,454 to 5,757 s each on 4 vCPUs (AMD EPYC, Intel Xeon).", "r²SCAN relaxation, 128 runs (170 atoms): 108 to 1,222 s each on 16 vCPUs (AMD EPYC, Intel Xeon).", "HSE06 single point, 4 runs (170 atoms): 408 to 921 s each on 16 vCPUs (AMD EPYC, Intel Xeon)."]}